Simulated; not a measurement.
{"series": "Ti(CH3)Cl3* + AlCl2* → Ti(CH3)Cl2* + AlCl3*, on the clean faces of conductors", "what_changes": "the face", "about": "These values are gathered from the members' own records, and the series may have further members that aren't given here. A pair of members is compared in the methods that have both. The methods disagree on it if two put it in opposite orders, each by more than any stated margin, and it's otherwise too close to tell if one is within that margin. Signs are counted likewise. A percentage is null where the mean size is within the margin. Agreement between methods doesn't show that they're right.", "quantities": [{"quantity": "the reaction's energy, in eV", "methods_and_checks": ["Plane-wave PAW DFT. rev-vdW-DF2 made the structures and vibrations, from starts that learned potentials proposed, and r²SCAN+rVV10, optB88-vdW and RPBE are single points on those structures. optB88-vdW is close kin to rev-vdW-DF2, so their agreement shows little, and RPBE has no dispersion, so it binds large fragments too weakly. A star marks what is adsorbed. Each fragment is alone in its cell on a clean face, where a film that grows is crowded and rough. Energies are electronic, with no zero-point energy unless they say so. Against 9 binding energies of H, O and small molecules on Ru, Rh and Ir, derived from measurements, the mean absolute error was 0.33 eV (29% of the mean size) in rev-vdW-DF2, 0.49 (43%) in r²SCAN+rVV10, 0.33 (29%) in optB88-vdW and 0.29 (25%) in RPBE. In rev-vdW-DF2, all of them were too strong. RPBE's error is mostly that of NH₃ and two alkanes, which it binds too weakly or not at all. In rev-vdW-DF2, 7 differences between them of over 0.2 eV (0.61 on average) were 25% off, and 100% had the right sign. So rev-vdW-DF2 missed our pass mark (0.2 eV and 25%, with differences under 50% off and 85% right in sign). Trends between faces are barely tested. No measured case had a halogen, a precursor or a large ligand, or was on Mo or a compound. In all 26 whole reactions that were checked against tabulated enthalpies (of metal halides, carbonyls and RuO₄), all four methods put the way from the gaseous precursor to the film too far uphill, by a mean 1.6 to 1.9 eV a molecule (47% to 57% of the mean size). Their spread doesn't show this error, and how it's shared among the steps is unknown."], "members": [{"member": "Al₃Ti(110)", "note": "Ti(CH3)Cl2* has a moment in r²SCAN+rVV10 that differs from rev-vdW-DF2's by over 2 μB, so that energy may include the slab's own magnetism.", "rev-vdW-DF2": 0.19, "r²SCAN+rVV10": 0.06, "optB88-vdW": 0.17, "RPBE": 0.09}, {"member": "γ-TiAl(110)", "note": "Ti(CH3)Cl2* has a moment, but r²SCAN+rVV10 would make the whole slab a magnet. So that method ran without spin, and its energy includes rev-vdW-DF2's change with spin, of -0.01 eV. Ti(CH3)Cl2* has a moment in RPBE that differs from rev-vdW-DF2's by over 2 μB, so that energy may include the slab's own magnetism.", "rev-vdW-DF2": 0.32, "r²SCAN+rVV10": 0.36, "optB88-vdW": 0.3, "RPBE": 0.19}], "agreement": {"margin": 0.05, "all methods but RPBE": {"on_each_member's_sign": {"agree": 2, "disagree": 0}, "on_each_pair's_order": {"agree": 1, "disagree": 0}}, "all methods": {"on_each_member's_sign": {"agree": 2, "disagree": 0}, "on_each_pair's_order": {"agree": 1, "disagree": 0}}, "r²SCAN+rVV10 against rev-vdW-DF2": {"on_each_member's_sign": {"agree": 2, "disagree": 0}, "on_each_pair's_order": {"agree": 1, "disagree": 0}, "mean_difference": -0.045, "mean_absolute_difference_as_percent_of_the_mean_size": 33.3, "mean_absolute_difference_in_changes_between_members_as_percent_of_their_mean_size": 130.8}, "optB88-vdW against rev-vdW-DF2": {"on_each_member's_sign": {"agree": 2, "disagree": 0}, "on_each_pair's_order": {"agree": 1, "disagree": 0}, "mean_difference": -0.02, "mean_absolute_difference_as_percent_of_the_mean_size": 7.8, "mean_absolute_difference_in_changes_between_members_as_percent_of_their_mean_size": 0.0}, "RPBE against rev-vdW-DF2": {"on_each_member's_sign": {"agree": 2, "disagree": 0}, "on_each_pair's_order": {"agree": 1, "disagree": 0}, "mean_difference": -0.115, "mean_absolute_difference_as_percent_of_the_mean_size": 45.1, "mean_absolute_difference_in_changes_between_members_as_percent_of_their_mean_size": 23.1}}}, {"quantity": "the barrier, as the rise from the reactants to the highest of them, the top and the products, in eV", "methods_and_checks": ["Plane-wave PAW DFT. rev-vdW-DF2 made the structures and vibrations, from starts that learned potentials proposed, and r²SCAN+rVV10, optB88-vdW and RPBE are single points on those structures. optB88-vdW is close kin to rev-vdW-DF2, so their agreement shows little, and RPBE has no dispersion, so it binds large fragments too weakly. A star marks what is adsorbed. Each fragment is alone in its cell on a clean face, where a film that grows is crowded and rough. Energies are electronic, with no zero-point energy unless they say so. Against 15 barriers of small molecules on Ru, Rh, Ir and NiAl, derived from measurements (three are those of functionals that match molecular beams, one of them RPBE), the mean absolute error was 0.41 eV (46% of the mean size) in rev-vdW-DF2, 0.50 (55%) in r²SCAN+rVV10, 0.35 (39%) in optB88-vdW and 0.16 (18%) in RPBE. On average rev-vdW-DF2 put the 7 from the gas 0.56 eV (77%) too low, the 5 splittings on the surface 0.29 eV (31%) too low and the 3 recombinations 0.28 eV (22%) too high. In rev-vdW-DF2, 29 differences between them of over 0.2 eV (0.87 on average) were 58% off, and 86% had the right sign. So rev-vdW-DF2 missed our pass mark (0.2 eV and 25%, with differences under 50% off and 85% right in sign). RPBE met it. Trends between faces are barely tested. No measured case had a halogen, a precursor or a large ligand, or was on Mo or a silicide. In all 26 whole reactions that were checked against tabulated enthalpies (of metal halides, carbonyls and RuO₄), all four methods put the way from the gaseous precursor to the film too far uphill, by a mean 1.6 to 1.9 eV a molecule (47% to 57% of the mean size). Their spread doesn't show this error, and how it's shared among the steps is unknown."], "members": [{"member": "Al₃Ti(110)", "note": "Ti(CH3)Cl2* has a moment in r²SCAN+rVV10 that differs from rev-vdW-DF2's by over 2 μB, so that energy may include the slab's own magnetism. The top has a moment in r²SCAN+rVV10 that differs from rev-vdW-DF2's by over 2 μB, so that energy may include the slab's own magnetism.", "rev-vdW-DF2": 0.37, "r²SCAN+rVV10": 0.3, "optB88-vdW": 0.35, "RPBE": 0.42}, {"member": "γ-TiAl(110)", "note": "Ti(CH3)Cl2* has a moment, but r²SCAN+rVV10 would make the whole slab a magnet. So that method ran without spin, and its energy includes rev-vdW-DF2's change with spin, of -0.01 eV. Ti(CH3)Cl2* has a moment in RPBE that differs from rev-vdW-DF2's by over 2 μB, so that energy may include the slab's own magnetism.", "rev-vdW-DF2": 0.38, "r²SCAN+rVV10": 0.4, "optB88-vdW": 0.37, "RPBE": 0.48}], "agreement": {"margin": 0.05, "all methods but RPBE": {"on_each_member's_sign": {"agree": 2, "disagree": 0}, "on_each_pair's_order": {"agree": 0, "disagree": 0, "too_close_to_tell": 1}}, "all methods": {"on_each_member's_sign": {"agree": 2, "disagree": 0}, "on_each_pair's_order": {"agree": 0, "disagree": 0, "too_close_to_tell": 1}}, "r²SCAN+rVV10 against rev-vdW-DF2": {"on_each_member's_sign": {"agree": 2, "disagree": 0}, "on_each_pair's_order": {"agree": 0, "disagree": 0, "too_close_to_tell": 1}, "mean_difference": -0.025, "mean_absolute_difference_as_percent_of_the_mean_size": 12.0, "mean_absolute_difference_in_changes_between_members_as_percent_of_their_mean_size": null}, "optB88-vdW against rev-vdW-DF2": {"on_each_member's_sign": {"agree": 2, "disagree": 0}, "on_each_pair's_order": {"agree": 0, "disagree": 0, "too_close_to_tell": 1}, "mean_difference": -0.015, "mean_absolute_difference_as_percent_of_the_mean_size": 4.0, "mean_absolute_difference_in_changes_between_members_as_percent_of_their_mean_size": null}, "RPBE against rev-vdW-DF2": {"on_each_member's_sign": {"agree": 2, "disagree": 0}, "on_each_pair's_order": {"agree": 0, "disagree": 0, "too_close_to_tell": 1}, "mean_difference": 0.075, "mean_absolute_difference_as_percent_of_the_mean_size": 20.0, "mean_absolute_difference_in_changes_between_members_as_percent_of_their_mean_size": null}}}]}